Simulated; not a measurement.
{"formula": "Na2PtH4", "space_group": "I4/mmm", "property": "spin–orbit splittings at the band edges", "method": {"name": "r²SCAN with spin–orbit coupling", "program": "dft", "known_error": "In our tests on 11 semiconductors with no atom heavier than tellurium, r²SCAN's split-off energies were typically 5% under the measured ones (in Carrier and Wei, arXiv:cond-mat/0403409), while its gaps are usually too narrow, and its spin splittings have had only one test against measurement (Sakano et al., arXiv:1205.3005)."}, "notes": ["The bands, and so the gap, were made self-consistent with spin–orbit coupling, with no atom moved.", "The crystal has an inversion, which with time reversal keeps every level twofold, so no band's spins are split.", "Coordinates of k are in the reciprocal axes of the conventional cell.", "The remaining notes are on the crystal's structure and ground state.", "The gap in r²SCAN is typically 20 to 30% too narrow, by our tests.", "With spin–orbit coupling a gap in r²SCAN is usually too narrow, so it needn't be nearer the real one than the gap without."], "values": {"r²SCAN_gap_without_the_coupling_eV": 2.56, "r²SCAN_gap_with_the_coupling_eV": 2.28, "valence_top_at": "near k = (0.12, 0.12, 1)", "conduction_bottom_at": "zone-boundary point k = (0, 0, 1)", "valence_spin_splitting_meV": 0, "valence_spin_splitting_coefficient_α_eV_Å": 0, "conduction_spin_splitting_meV": 0, "conduction_spin_splitting_coefficient_α_eV_Å": 0}, "structure": {"cell": {"a": 5.209, "c": 6.627}, "sites": [["Na", "4d", 0, 0.5, 0.25], ["Pt", "2a", 0, 0, 0], ["H", "8h", 0.2231, 0.2231, 0]], "relaxed_in": "r²SCAN", "starting_structure": "a measured one, of the deuterated compound, from the Crystallography Open Database"}, "ground_state": {"method": "r²SCAN", "program": "dft", "energy_above_hull_meV_per_atom": 0, "magnetic_order": "none"}, "notes_on_the_results": {"notes": ["Without the coupling, neither edge is a threefold level that lies clear of the other bands, so no split-off energy is given."]}, "run_times": {"this_property": ["r²SCAN+SOC single point with band energies (7 atoms, 5×5×5 k-mesh, with a search for the band edges over many further k-points): 5 s on 16 vCPUs (AMD EPYC)."]}}